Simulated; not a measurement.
{"formula": "LiFe3Cl9", "space_group": "Cc", "property": "orbital make-up of the electronic states", "method": {"name": "r²SCAN+U+rVV10 (U = 2.5 eV on Fe), with Löwdin's projections of the states", "program": "our DFT code", "known_error": "In our tests on eleven compounds of Cr to Ni, VASP's U, which acts on other orbitals than our DFT code's, gave the d states 1 to 9 points more of the valence edge, in one made the lowest empty state another band's, and moved the d states' centre up by up to 0.4 eV and the anion's p down by up to 0.6 in the five where those were compared, while another choice of orbitals often changes a share by 10 to 60% of itself."}, "notes": ["Our DFT code projects the states on free atoms' orbitals, made orthogonal by Löwdin's method, and our own script averages over energy, so counts and shares are approximate.", "A shell's centre is the mean energy of the middle 80% of its filled states, over all its element's atoms, and its marks are the means around their 10% and 90% points. Its count includes its share of the bonds, so a formally empty shell has one too.", "Energies are from the valence-band top, and states are counted down to −12 eV, or −17 for Cl 3p. A shell may have gaps between its marks, so its centre is a mean and needn't be a level. Weight in a distant band can pull a mark far out, and the centre too.", "The U lowers the filled states of the shell that it acts on and raises the empty ones, so these figures depend on its size.", "The shares of the highest filled and the lowest empty state are means over any states that are degenerate with them. Those within 0.3 eV can differ, since a flatter band nearby can outweigh that state.", "The rest of the states lies in shells that aren't named, such as most elements' outer s, or in no orbital, as between the atoms. Most metals' empty p shells aren't projected on, so their neighbours' counts and shares take in part of that weight.", "The remaining notes are on the crystal's structure and ground state.", "In our tests on five chlorides and bromides, the gap in r²SCAN with a U was up to 1.5 eV too narrow.", "r²SCAN+U+rVV10 can choose the wrong magnetic order, or give one to a crystal that really has none."], "caution": "The crystal's structure or ground state is in some doubt; see the notes after the results.", "values": {"filled_shells": {"Fe 3d": {"electrons_per_atom": 6.0, "centre_eV": -5.33, "lower_mark_eV": -7.2, "upper_mark_eV": -1.4}, "Cl 3p": {"electrons_per_atom": 5.5, "centre_eV": -2.55, "lower_mark_eV": -4.5, "upper_mark_eV": -1.3}}, "shares_within_0.3_eV_of_the_valence_band_top_percent": {"Fe 3d": 82, "Cl 3p": 16, "the rest": 2}, "shares_within_0.3_eV_of_the_conduction_band_bottom_percent": {"Fe 3d": 80, "Cl 3p": 18, "the rest": 2}, "shares_of_the_highest_filled_state_percent": {"Fe 3d": 82, "Cl 3p": 17, "the rest": 2}, "shares_of_the_lowest_empty_state_percent": {"Fe 3d": 86, "Cl 3p": 12, "the rest": 2}}, "structure": {"cell": {"a": 14.16, "b": 10.596, "c": 11.872, "beta": 126.2}, "sites": [["Li", "4a", 0, 0.13, 0], ["Fe", "4a", 0.0817, 0.3611, 0.8212], ["Fe", "4a", 0.2112, 0.1528, 0.6584], ["Fe", "4a", 0.3462, 0.453, 0.6623], ["Cl", "4a", -0.0447, 0.3191, 0.8664], ["Cl", "4a", 0.0311, 0.4781, 0.189], ["Cl", "4a", 0.0719, 0.1849, 0.6983], ["Cl", "4a", 0.1746, 0.0296, 0.0516], ["Cl", "4a", 0.1872, 0.3094, 0.5169], ["Cl", "4a", 0.2599, 0.3557, 0.0248], ["Cl", "4a", 0.3418, 0.494, 0.3426], ["Cl", "4a", 0.3797, 0.1596, 0.8552], ["Cl", "4a", 0.5046, 0.3629, 0.6963]], "relaxed_in": "r²SCAN+U+rVV10 (U = 2.5 eV on Fe)", "starting_structure": "a calculated one from the Alexandria database"}, "ground_state": {"method": "r²SCAN+U+rVV10", "program": "our DFT code", "energy_above_hull_meV_per_atom": 105, "magnetic_order": "antiferromagnetic"}, "notes_on_the_results": {"notes": ["The remaining notes are on the crystal's structure and ground state.", "The crystal's relaxation moved far from the starting structure.", "The electrons with a U may settle in several states, and this is the lowest that a search found in this cell."]}, "run_times": {"this_property": ["Our DFT code, r²SCAN+U+rVV10 single point with density of states (52 atoms, 3×3×3 k-mesh, 150-point k-mesh for the density of states, spin-polarised): 15 min on 16 vCPUs (Intel Xeon)."]}}